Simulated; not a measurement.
{"formula": "Au2SbSe", "space_group": "Cm", "property": "electric field gradients and quadrupole couplings", "method": {"name": "r²SCAN", "program": "dft", "known_error": "These runs use's own PAW data, which differ from the ground state's."}, "notes": ["The gradients are for atoms at rest. Vzz is the tensor's principal value of largest size. A coupling is the size of eQVzz/h, for the isotope's tabulated quadrupole moment Q (Stone, IAEA, INDC(NDS)-0833, 2021). A site's number counts its element's sites in the structure's order.", "Spin–orbit coupling is left out, which can move the gradients at and beside Au and Sb. In our tests it moved some heavy elements' by next to nothing, and Bi's in Bi₂Se₃ by over half."], "caution": "Some of these results are doubtful; see the notes after them.", "structure": {"cell": {"a": 7.913, "b": 4.163, "c": 6.551, "beta": 116.07}, "sites": [["Au", "2a", 0, 0, 0], ["Au", "2a", 0.2857, 0, 0.7647], ["Sb", "2a", 0.5752, 0, 0.5538], ["Se", "2a", 0.6786, 0, 0.221]], "relaxed_in": "r²SCAN", "starting_structure": "a calculated one from the Alexandria database"}, "values": {"sites": {"Au1": {"Vzz_1e21_V_per_m2": 27.0, "asymmetry": 0.57, "Vzz_axis": "at 89° to its shortest bond (to Se)", "isotope": "197Au", "quadrupole_coupling_size_MHz": 357, "highest_NQR_line_MHz": 188}, "Au2": {"Vzz_1e21_V_per_m2": -28.4, "asymmetry": 0.74, "Vzz_axis": "along b", "isotope": "197Au", "quadrupole_coupling_size_MHz": 375, "highest_NQR_line_MHz": 204}, "Sb": {"Vzz_1e21_V_per_m2": 25.0, "asymmetry": 0.29, "isotope": "121Sb", "quadrupole_coupling_size_MHz": 328, "highest_NQR_line_MHz": 96.8}, "Se": {"Vzz_1e21_V_per_m2": 10.3, "asymmetry": 0.68}}}, "ground_state": {"method": "r²SCAN", "program": "dft", "energy_above_hull_meV_per_atom": 94, "magnetic_order": "none"}, "notes_on_the_results": {"notes": ["By Löwdin's projections in the DFT code, Au1's d orbitals hold 9.69 electrons, and dxy + dx²−y² − (dxz + dyz)/2 − dz² is −0.15, with z along the axis of Vzz; Au2's d orbitals hold 9.65 electrons, and dxy + dx²−y² − (dxz + dyz)/2 − dz² is +0.10, with z along the axis of Vzz. These counts move charge from anions to cations, so they compare only between sites with like neighbours, and to about 0.03 electron. A positive imbalance makes Vzz more positive, but uneven p orbitals, which aren't counted, often outweigh it.", "The gradient at Au1 and Au2 is less sure than the known error says. Those of linear gold(I) were 11 to 38% too small, and those of square-planar gold(III) up to 1.9 mm/s off, most of all where the measured one is near zero.", "At Sb and Se, a coarser mesh of k-points may change the gradient by up to a quarter, or by 0.04 × 10²¹ V/m² where it is small."]}, "run_times": {"this_property": ["r²SCAN single point with electric field gradients (4 atoms, 10,800 k-points): 4.2 min on 16 vCPUs (Intel Xeon).", "r²SCAN single point with electric field gradients on a coarser k-mesh as a check (4 atoms, 4,080 k-points): 3.8 min on 4 vCPUs (Intel Xeon).", "r²SCAN single point (4 atoms, 2,304 k-points): 49 s on 16 vCPUs (Intel Xeon).", "Together these used 95 vCPU-minutes."]}}